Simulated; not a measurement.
{"formula": "KCdNpBr6", "space_group": "P-31c", "property": "Bader charges", "method": {"name": "r²SCAN+U (U = 1 eV on Np), with Bader's analysis of the density", "program": "our DFT code", "known_error": "In our tests on over 100 crystals, our DFT code's and VASP's mean charges of an element differed by 0.01 e in the median, and by about 0.3 e at most, in perchlorates, where our DFT code's match a calculation with all the electrons."}, "notes": ["A Bader charge is not an oxidation state: in a salt it's usually smaller, and in an alloy it also counts how the atoms share the space.", "Our own script averages the atoms' charges, and gives any maximum of the density on a bond between two like atoms of a non-metal or metalloid to those atoms.", "The values leave out spin–orbit coupling.", "The remaining notes are on the crystal's structure and ground state.", "The ground state's moments on neptunium are the spins alone, without the orbital moments that spin–orbit coupling brings. The real moments on neptunium, and their order, may be quite different, or they may vanish.", "With spin–orbit coupling a gap in r²SCAN+U is usually too narrow, so it needn't be nearer the real one than the gap without.", "r²SCAN+U can choose the wrong magnetic order, or give one to a crystal that really has none."], "caution": "The crystal's structure or ground state is in some doubt; see the notes after the results.", "values": {"mean_charges_e": {"K": 0.87, "Cd": 1.11, "Np": 2.01, "Br": -0.67}, "mean_basin_volumes_Å3": {"K": 23.3, "Cd": 17.2, "Np": 22.4, "Br": 43.0}}, "structure": {"cell": {"a": 7.365, "c": 14.178}, "sites": [["K", "2b", 0, 0, 0], ["Cd", "2c", "1/3", "2/3", 0.25], ["Np", "2d", "2/3", "1/3", 0.25], ["Br", "12i", 0.0126, 0.3721, 0.1351]], "relaxed_in": "r²SCAN+U (U = 1 eV on Np)", "starting_structure": "a calculated one from the Alexandria database"}, "ground_state": {"method": "r²SCAN+U", "program": "our DFT code", "energy_above_hull_meV_per_atom": 34, "magnetic_order": "ferromagnetic", "kind_of_order_is_decided_in_this_method": false}, "notes_on_the_results": {"notes": ["The basins leave out 4% of the cell, where the density is under 0.001 electrons per bohr³.", "The remaining notes are on the crystal's structure and ground state.", "The magnetic order is undecided, since the lowest states are too close to rank with confidence. The spins lie 7.3 Å or more apart and hardly couple, so they would be paramagnetic at all but the lowest temperatures.", "An order of the f orbitals strains the crystal by up to 0.8% and shifts atoms by up to 0.04 Å, which is averaged out in the structure that is given."]}, "run_times": {"this_property": ["Our DFT code, r²SCAN+U single point with Bader charges (18 atoms, 60 k-points, spin-polarised): 71 s on 16 vCPUs (Intel Xeon)."]}}